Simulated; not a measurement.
{"formula": "NaLiInF5", "space_group": "C2/c", "property": "Bader charges", "method": {"name": "r²SCAN, with Bader's analysis of the density", "program": "our DFT code", "known_error": "In our tests on over 100 crystals, our DFT code's and VASP's mean charges of an element differed by 0.01 e in the median, and by about 0.3 e at most, in perchlorates, where our DFT code's match a calculation with all the electrons."}, "notes": ["A Bader charge is not an oxidation state: in a salt it's usually smaller, and in an alloy it also counts how the atoms share the space.", "Our own script averages the atoms' charges, and gives any maximum of the density on a bond between two like atoms of a non-metal or metalloid to those atoms.", "The remaining notes are on the crystal's structure and ground state.", "The gap of a halide in r²SCAN is typically 25 to 35% too narrow, by our tests."], "values": {"mean_charges_e": {"Na": 0.92, "Li": 0.91, "In": 2.2, "F": -0.81}, "mean_basin_volumes_Å3": {"Na": 9.4, "Li": 2.9, "In": 11.1, "F": 17.0}}, "structure": {"cell": {"a": 6.659, "b": 9.284, "c": 7.627, "beta": 112.78}, "sites": [["Na", "4e", 0, 0.3524, 0.25], ["Li", "4e", 0, 0.6866, 0.25], ["In", "4a", 0, 0, 0], ["F", "4e", 0, 0.099, 0.25], ["F", "8f", 0.13, 0.1901, 0.6369], ["F", "8f", 0.1804, 0.4399, 0.9279]], "relaxed_in": "r²SCAN", "starting_structure": "a calculated one from the Alexandria database"}, "ground_state": {"method": "r²SCAN", "program": "our DFT code", "energy_above_hull_meV_per_atom": 24, "magnetic_order": "none"}, "run_times": {"this_property": ["Our DFT code, r²SCAN single point with Bader charges (16 atoms, 180 k-points): 8 s on 16 vCPUs (Intel Xeon)."]}}